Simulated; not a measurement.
{"formula": "FeSi4As4", "space_group": "P1", "property": "band gap under pressure", "method": {"name": "r²SCAN, from cells of slightly less and more volume with the shape and atoms relaxed, at 0 K", "program": "dft", "known_error": "In our tests of r²SCAN on nine mostly stiff crystals without moments, the gap's dE/d ln V was on average 1.0 eV from the measured one and its dE/dP 7 meV per GPa, though a soft crystal's error per GPa can be many times that."}, "notes": ["The remaining notes are on the crystal's structure and ground state.", "r²SCAN puts the magnetic metals Cr, Fe and Co too low in energy beside many of their compounds, so one that has been made can seem unstable, most of all where that element is among its competing phases.", "The gap in r²SCAN is typically 20 to 30% too narrow, by our tests."], "caution": "Some of these results are doubtful; see the notes after them.", "values": {"gap_slope_with_pressure_meV_per_GPa": 6.4, "gap_slope_with_log_volume_eV": -0.64, "least_direct_gap_slope_with_log_volume_eV": -1.06, "hydrostatic_bulk_modulus_GPa": 99.4}, "structure": {"cell": {"a": 5.073, "b": 5.781, "c": 6.3, "alpha": 85.16, "beta": 68.42, "gamma": 70.17}, "sites": [["Fe", "1a", 0, 0, 0], ["Si", "1a", 0.2402, 0.3536, 0.4351], ["Si", "1a", 0.3345, 0.6206, 0.8926], ["Si", "1a", 0.6936, 0.7943, 0.2132], ["Si", "1a", 0.8551, 0.98, 0.7082], ["As", "1a", 0.1617, 0.0223, 0.3142], ["As", "1a", 0.3335, 0.2321, 0.7744], ["As", "1a", 0.6372, 0.4163, 0.1194], ["As", "1a", 0.7621, 0.6573, 0.5694]], "relaxed_in": "r²SCAN", "starting_structure": "a calculated one from the Alexandria database"}, "ground_state": {"method": "r²SCAN", "program": "dft", "energy_above_hull_meV_per_atom": 82, "band_gap_eV": 1.19, "magnetic_order": "none"}, "notes_on_the_results": {"notes": ["With 2% less and more volume (steps of 0.02 in ln V), and the shape and atoms relaxed, the pressure changes by +2.08 and −1.89 GPa, which is a bulk modulus of 99.4 GPa. Each 1% of volume changes a by 0.32%, b by 0.35% and c by 0.33%, and the angles too.", "The r²SCAN gap changes by +13 meV when squeezed and by −13 meV when stretched, so dE/d ln V is −0.64 eV and dE/dP is 6.4 meV per GPa.", "The least direct gap changes by +19 meV when squeezed and by −24 meV when stretched, so its dE/d ln V is −1.06 eV and its dE/dP is 10.7 meV per GPa.", "A slope of under 1 eV in the volume is within the method's error, so even its sign is unsure."]}, "run_times": {"this_property": ["r²SCAN relaxation in a fixed cell, 9 runs (9 atoms, 280 k-points): from 23 s (4 steps) to 40 s (3 steps) on 16 vCPUs, summing to 4.6 min.", "r²SCAN single point with band energies, 3 runs (9 atoms, 75 k-points): from 7 s to 10 s (both of those: bands at 122 k-points) on 16 vCPUs (AMD EPYC), summing to 25 s.", "Together these used 81 vCPU-minutes."]}}